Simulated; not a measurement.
{"material": "amorphous SiO₂/largely crystalline HfO₂ with an oxide layer of 75% Sn and 25% Ca", "family": "dipole layers between amorphous silica and largely crystalline hafnia", "design": {"dopant": "Ca", "codopant": "Sn", "share": 75}, "added_cations_1e14_per_cm2": {"Ca": 1.81, "Sn": 5.44}, "method": "Learned potentials made this structure. NEP89 quenched the two films, and PET-MAD relaxed them, and then, with every mass set to 25 u, melted the middle of the stack at 5000 K, held it at 3200 K for 4.5 ps, cooled it to 1400 K in 9 ps and then to 100 K, and relaxed it. r²SCAN at 500 eV (PAW, Γ point, dipole correction) then relaxed it for up to 12 steps, towards 0.12 eV/Å. Atoms tagged 0 stayed where the potentials put them, and those tagged 2 moved as one body. The undoped stacks' and crystalline oxides' values were calculated beforehand in the DFT code, with the same PAW files. A threshold shift is the vacuum step of a blank, which is the same stack with a layer of HfO₂, less this stack's.", "check_against_measurements": "This method missed its check: for six elements, differences between mean shifts were 0.32 V off, where 0.25 was allowed and predicting no change gives 0.44. That supports a large change's direction, and not its size. The other quantities are unchecked. No measured shift was compared for Ca. No measured shift was compared for Sn.", "limits": "There is no silicon channel, gate metal or fixed charge, and the layer was put at the interface by hand. The potentials have no explicit long-range electrostatics. PET-MAD's energies favour large dipoles more than r²SCAN's do, so it probably exaggerates differences between layers. The slab's free faces can set its gap. The melt's height is fixed by an assumed volume for each oxide, which the added thickness mostly repeats.", "note": "This is one small glass. Its step scatters from glass to glass by 0.6 to 1.2 V, depending on the layer, so only the mean of many is a prediction. A state's shares are as the DFT code divides it among the atoms, and another division would give other shares.", "zero_of_the_shifts": "The blank only adds HfO₂ to HfO₂, which should shift nothing, yet its vacuum step lies 0.26 ± 0.05 V from that of the stack with no layer, for an unknown cause. So the zero of these shifts is unsure by about that much, and those from the blank were mostly more negative than the measured ones. This layer's mean shift is negative from the blank and positive from the stack with no layer, so the calculation doesn't show which way it moves a threshold.", "threshold_shift_of_all_cells_V": {"mean": -0.205, "standard_error": 0.081, "cells": 120, "mean_from_the_stack_with_no_layer": 0.043}, "r2SCAN": {"vacuum_step_hafnia_less_silica_eV": -0.592, "slab_gap_eV": 3.067, "highest_filled_state_shares": {"O": 0.94, "Si": 0.0, "Hf": 0.05, "Sn": 0.0, "Ca": 0.0}, "lowest_empty_state_shares": {"O": 0.59, "Si": 0.06, "Hf": 0.05, "Sn": 0.29, "Ca": 0.01}, "threshold_shift_V": -1.199, "largest_force_left_eV_per_angstrom": 0.083, "dopants": {"Ca": {"effective_coordination_number": 5.14, "oxygen_bond_angstrom": 2.397, "share_of_its_oxygens_on_Si": 0.9, "share_of_its_oxygens_on_Hf": 0.2}, "Sn": {"effective_coordination_number": 5.17, "oxygen_bond_angstrom": 2.035, "share_of_its_oxygens_on_Si": 0.58, "share_of_its_oxygens_on_Hf": 0.42}}, "Si_O_Si_bridges": 39, "oxygens_on_one_Si": 18, "O_O_bonds": 0}, "structure_from_the_learned_potentials": {"cell_angstrom": [10.5, 10.5, 29.0], "elements": "O O Si O Si O Si O O O O Si O Si O O Si O O O O O O Si O O O O Si O O O Si Si Si O O Si O O Si O Si O O Si Si O O Si O Si Si O Si Si O O O O O O O O O O O Si O O Si Si Hf O O Hf O Hf Hf O O O O O O Hf O Hf O O O O O Hf Hf O Hf Hf O O Hf Hf O O Hf Hf Hf O O Hf O Hf O O O O O O Hf Hf O O O Hf O Hf O O O O O O O O O O O O Hf O O O Hf Hf Sn Sn O Sn O O Ca O O Sn Sn O O O O Sn Ca O O O O O", "tags": "1110001100010010101011111100111101111010010011000101000010111001101101012222221122122222112122221221112112112121112222121212112111211111211211211111111111111111111111", "positions_angstrom": [[6.712, 2.93, 10.32], [2.299, 4.695, 12.814], [0.835, 7.318, 11.298], [10.055, 2.446, 8.956], [4.059, 4.326, 6.006], [10.076, 6.903, 7.798], [0.725, 4.518, 12.52], [7.788, 1.725, 12.38], [9.13, 8.247, 5.919], [6.52, 6.773, 7.761], [8.006, 0.011, 5.851], [5.08, 9.745, 10.794], [5.602, 4.932, 5.94], [1.937, 6.441, 5.698], [0.208, 5.91, 11.778], [5.473, 0.71, 6.588], [6.469, 5.785, 12.085], [7.048, 4.171, 7.993], [1.844, 7.944, 12.362], [9.766, 10.467, 7.704], [9.109, 0.217, 10.095], [5.543, 8.444, 9.887], [1.388, 7.293, 9.737], [3.182, 1.229, 9.461], [4.882, 4.827, 9.494], [8.31, 1.916, 15.038], [3.003, 5.303, 5.16], [2.064, 6.485, 7.323], [8.35, 0.961, 13.672], [9.005, 7.919, 14.462], [4.001, 2.585, 9.75], [1.92, 3.965, 9.366], [3.913, 1.186, 6.432], [8.821, 9.207, 10.675], [6.451, 4.332, 9.574], [4.642, 9.758, 12.371], [10.346, 4.182, 13.833], [9.46, 9.825, 6.214], [7.112, 5.432, 10.586], [7.665, 1.368, 8.046], [1.809, 9.397, 5.955], [8.167, 8.079, 9.687], [6.841, 5.403, 6.937], [6.835, 9.361, 7.964], [8.022, 9.525, 12.017], [0.828, 2.869, 9.933], [6.793, 7.977, 8.82], [0.389, 10.054, 5.43], [3.007, 0.001, 5.723], [5.058, 8.574, 15.881], [3.948, 2.685, 5.714], [3.551, 4.018, 9.026], [1.074, 7.456, 8.158], [0.328, 6.162, 5.393], [9.141, 1.09, 8.72], [9.542, 6.713, 6.271], [1.955, 0.024, 13.81], [3.537, 4.511, 7.487], [3.642, 10.327, 10.109], [6.144, 0.464, 10.603], [10.267, 8.595, 11.115], [3.166, 1.264, 7.878], [1.465, 8.93, 7.518], [0.424, 9.593, 15.589], [0.378, 3.338, 11.397], [2.218, 7.992, 5.193], [5.013, 5.088, 12.155], [6.445, 1.824, 11.454], [8.254, 5.712, 6.158], [1.67, 1.426, 10.09], [6.946, 0.243, 7.094], [0.621, 0.393, 14.669], [9.764, 8.799, 23.403], [2.76, 2.301, 21.834], [8.009, 4.705, 23.829], [8.012, 0.891, 22.314], [9.758, 2.304, 21.831], [4.511, 0.891, 22.317], [2.874, 4.51, 19.79], [6.38, 7.163, 19.131], [2.76, 7.549, 21.818], [1.012, 9.943, 23.835], [2.354, 8.19, 18.97], [8.015, 9.948, 23.835], [9.762, 5.022, 22.015], [6.262, 8.8, 23.407], [6.26, 10.276, 22.025], [1.013, 6.137, 22.297], [1.146, 5.674, 20.211], [9.496, 5.702, 18.782], [4.508, 9.947, 23.84], [0.569, 6.989, 16.446], [9.767, 7.55, 21.815], [2.762, 3.555, 23.416], [6.261, 3.558, 23.411], [8.009, 2.262, 23.787], [4.911, 3.258, 16.809], [9.76, 3.556, 23.413], [9.763, 10.276, 22.019], [7.292, 5.368, 13.438], [6.528, 8.966, 20.177], [4.171, 7.167, 18.656], [4.513, 2.26, 23.791], [4.601, 3.424, 19.011], [7.518, 5.748, 18.302], [1.012, 0.89, 22.313], [9.864, 3.661, 19.236], [1.428, 3.126, 19.347], [1.012, 7.501, 23.773], [0.854, 6.846, 18.448], [1.012, 4.699, 23.831], [6.736, 5.638, 15.342], [7.62, 0.726, 20.089], [8.557, 10.13, 17.163], [6.262, 5.023, 22.009], [8.014, 7.507, 23.769], [6.257, 2.302, 21.83], [2.764, 5.02, 22.017], [2.836, 10.104, 19.623], [8.012, 6.14, 22.296], [2.988, 3.111, 16.807], [4.513, 4.704, 23.831], [10.298, 8.635, 18.283], [2.761, 8.798, 23.405], [0.924, 0.098, 20.192], [9.55, 10.286, 19.241], [1.007, 2.256, 23.788], [4.326, 5.914, 20.246], [5.871, 5.088, 17.256], [2.532, 0.53, 17.96], [6.264, 7.552, 21.817], [3.064, 2.267, 13.894], [0.046, 3.769, 17.247], [4.602, 8.959, 19.536], [7.755, 3.807, 19.415], [5.066, 4.373, 14.993], [4.515, 7.506, 23.769], [4.162, 7.494, 16.653], [6.169, 2.275, 19.68], [2.762, 10.274, 22.022], [2.696, 5.719, 18.208], [4.602, 0.922, 20.232], [4.512, 6.138, 22.296], [1.47, 2.132, 17.533], [4.064, 3.828, 13.291], [9.668, 3.419, 15.496], [7.313, 10.321, 14.325], [9.462, 8.326, 16.387], [9.864, 1.729, 18.587], [6.38, 1.961, 17.689], [1.578, 10.085, 11.687], [0.575, 1.755, 15.599], [5.902, 9.506, 16.871], [4.182, 0.638, 13.913], [7.391, 8.396, 13.508], [8.086, 4.42, 16.108], [9.928, 0.562, 13.516], [6.042, 7.657, 14.891], [5.217, 2.129, 12.491], [6.98, 0.596, 16.33], [1.992, 8.075, 14.758], [4.024, 9.413, 14.956], [7.89, 6.949, 16.754], [6.41, 7.392, 12.15], [8.388, 8.802, 19.974], [5.328, 1.514, 15.438]]}, "structure_after_r2SCAN": {"cell_angstrom": [10.5, 10.5, 29.0], "elements": "O O Si O Si O Si O O O O Si O Si O O Si O O O O O O Si O O O O Si O O O Si Si Si O O Si O O Si O Si O O Si Si O O Si O Si Si O Si Si O O O O O O O O O O O Si O O Si Si Hf O O Hf O Hf Hf O O O O O O Hf O Hf O O O O O Hf Hf O Hf Hf O O Hf Hf O O Hf Hf Hf O O Hf O Hf O O O O O O Hf Hf O O O Hf O Hf O O O O O O O O O O O O Hf O O O Hf Hf Sn Sn O Sn O O Ca O O Sn Sn O O O O Sn Ca O O O O O", "tags": "1110001100010010101011111100111101111010010011000101000010111001101101012222221122122222112122221221112112112121112222121212112111211111211211211111111111111111111111", "positions_angstrom": [[6.76, 2.823, 10.234], [2.299, 4.579, 12.828], [0.852, 7.216, 11.276], [10.055, 2.446, 8.956], [4.059, 4.326, 6.006], [10.076, 6.903, 7.798], [0.721, 4.411, 12.536], [7.876, 1.529, 12.246], [9.13, 8.247, 5.919], [6.52, 6.773, 7.761], [8.006, 0.011, 5.851], [5.071, 9.678, 10.708], [5.602, 4.932, 5.94], [1.937, 6.441, 5.698], [0.227, 5.812, 11.78], [5.473, 0.71, 6.588], [6.452, 5.644, 11.982], [7.048, 4.171, 7.993], [1.891, 7.844, 12.294], [9.766, 10.467, 7.704], [9.151, 0.181, 10.078], [5.507, 8.368, 9.822], [1.404, 7.222, 9.715], [3.174, 1.201, 9.458], [4.902, 4.764, 9.469], [8.398, 1.509, 14.837], [3.003, 5.303, 5.16], [2.064, 6.485, 7.323], [8.406, 0.554, 13.415], [9.127, 7.631, 14.22], [3.988, 2.554, 9.773], [1.926, 3.931, 9.362], [3.913, 1.186, 6.432], [8.873, 9.172, 10.647], [6.46, 4.238, 9.541], [4.652, 9.64, 12.264], [10.335, 4.019, 13.827], [9.46, 9.825, 6.214], [7.155, 5.321, 10.522], [7.665, 1.368, 8.046], [1.809, 9.397, 5.955], [8.161, 8.07, 9.685], [6.841, 5.403, 6.937], [6.835, 9.361, 7.964], [8.103, 9.456, 12.029], [0.833, 2.832, 9.928], [6.793, 7.977, 8.82], [0.389, 10.054, 5.43], [3.007, 0.001, 5.723], [5.091, 8.253, 15.696], [3.948, 2.685, 5.714], [3.554, 3.982, 9.022], [1.074, 7.456, 8.158], [0.328, 6.162, 5.393], [9.141, 1.09, 8.72], [9.542, 6.713, 6.271], [2.028, -0.268, 13.783], [3.537, 4.511, 7.487], [3.64, 10.282, 10.043], [6.176, 0.353, 10.51], [10.291, 8.504, 11.065], [3.166, 1.264, 7.878], [1.465, 8.93, 7.518], [0.459, 9.211, 15.448], [0.381, 3.257, 11.394], [2.218, 7.992, 5.193], [4.985, 4.991, 12.073], [6.512, 1.709, 11.37], [8.254, 5.712, 6.158], [1.657, 1.38, 10.058], [6.946, 0.243, 7.094], [0.63, 0.02, 14.55], [9.86, 8.198, 23.062], [2.856, 1.701, 21.493], [8.105, 4.105, 23.488], [8.109, 0.291, 21.973], [9.854, 1.703, 21.49], [4.607, 0.291, 21.976], [2.979, 3.92, 19.48], [6.498, 6.601, 18.831], [2.856, 6.948, 21.476], [1.108, 9.343, 23.494], [2.426, 7.574, 18.654], [8.111, 9.347, 23.494], [9.858, 4.421, 21.674], [6.359, 8.2, 23.066], [6.357, 9.675, 21.684], [1.11, 5.536, 21.956], [1.146, 4.957, 19.848], [9.548, 5.265, 18.56], [4.605, 9.346, 23.499], [0.645, 6.529, 16.145], [9.863, 6.949, 21.474], [2.858, 2.954, 23.074], [6.357, 2.957, 23.069], [8.106, 1.661, 23.445], [4.904, 2.845, 16.593], [9.856, 2.955, 23.072], [9.859, 9.675, 21.678], [7.305, 5.19, 13.294], [6.572, 8.364, 19.843], [4.313, 6.516, 18.29], [4.609, 1.659, 23.45], [4.681, 2.868, 18.752], [7.63, 5.157, 18.024], [1.108, 0.29, 21.972], [10.043, 3.257, 19.097], [1.558, 2.511, 19.135], [1.108, 6.9, 23.432], [0.938, 6.284, 18.115], [1.108, 4.099, 23.49], [6.701, 5.296, 15.186], [7.766, 0.277, 19.773], [8.616, 9.675, 16.944], [6.358, 4.422, 21.668], [8.111, 6.906, 23.427], [6.353, 1.702, 21.489], [2.86, 4.419, 21.676], [2.924, 9.476, 19.273], [8.109, 5.54, 21.954], [3.013, 2.552, 16.578], [4.609, 4.103, 23.49], [10.364, 8.104, 18.044], [2.858, 8.197, 23.064], [1.037, -0.451, 19.865], [9.627, 9.803, 18.969], [1.104, 1.656, 23.446], [4.423, 5.327, 19.923], [5.759, 4.78, 17.08], [2.593, -0.067, 17.628], [6.36, 6.952, 21.475], [3.007, 1.973, 13.41], [0.135, 3.391, 17.099], [4.663, 8.324, 19.175], [7.886, 3.33, 19.19], [5.04, 4.028, 14.805], [4.612, 6.906, 23.427], [4.15, 7.128, 16.344], [6.29, 1.727, 19.393], [2.858, 9.674, 21.68], [2.788, 5.128, 17.89], [4.752, 0.303, 19.876], [4.608, 5.538, 21.955], [1.492, 1.546, 17.361], [4.059, 3.595, 13.089], [9.667, 3.048, 15.394], [7.318, 10.0, 14.18], [9.53, 7.866, 16.178], [9.996, 1.261, 18.334], [6.515, 1.612, 17.394], [1.58, 10.006, 11.648], [0.564, 1.392, 15.437], [5.94, 9.16, 16.712], [4.123, 0.386, 13.816], [7.462, 8.098, 13.4], [8.002, 3.974, 16.019], [10.018, 0.192, 13.321], [6.111, 7.335, 14.746], [5.331, 2.045, 12.401], [7.074, 0.211, 16.116], [2.116, 7.739, 14.65], [4.101, 9.11, 14.768], [7.978, 6.482, 16.491], [6.435, 7.257, 12.004], [8.443, 8.346, 19.737], [5.32, 1.175, 15.255]]}, "run_times": ["melt and quench of 2 cells with the learned potential PET-MAD, 64 runs (166 atoms): 2,030 to 5,473 s each on 4 vCPUs (AMD EPYC, Intel Xeon).", "r²SCAN relaxation, 126 runs (166 atoms): 122 to 878 s each on 16 vCPUs (AMD EPYC, Intel Xeon).", "HSE06 single point, 4 runs (166 atoms): 543 to 712 s each on 16 vCPUs (AMD EPYC, Intel Xeon)."]}